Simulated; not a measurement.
{"formula": "KZn4(BO3)3", "space_group": "P2/c", "property": "relaxed structure and formation energy", "method": {"name": "r²SCAN", "program": "dft", "known_error": "On oxides and halides in our tests, it missed measured formation enthalpies by 0.07 eV per atom and volumes by 1% on average. Its competing phases and elements may have used any of our builds. Put on one zero, their energies agreed within 0.13 meV per atom in nine of ten, but about one magnetic run in fifty ended in another state."}, "notes": ["A learned potential took the relaxation's first steps, and DFT finished it. No distortion of lower symmetry was looked for, except any that an order of spins or orbitals brings, so the crystal may be unstable against one.", "The hull is built from a list of measured and predicted phases of these elements, in the same method. Most of those were relaxed by a learned potential and then loosely by DFT, which in a few left the potential's cell as it was.", "A label such as Zn1 counts that element's sites, in the structure's order.", "The formation energy is relative to bcc K, hcp Zn, α-rhombohedral B and O₂ molecules.", "Our list of phases has no other structure of this formula, so none was compared.", "The gap in r²SCAN is typically 20 to 30% too narrow, by our tests."], "values": {"formation_energy_eV_per_atom": -2.13, "energy_above_hull_meV_per_atom": 14, "cohesive_energy_eV_per_atom": 5.12, "band_gap_eV": 3.43, "gap_is_direct": false, "least_direct_gap_eV": 3.45, "density_g_per_cm3": 3.69, "volume_Å3_per_atom": 12.64, "magnetic_order": "none", "dimensions_of_bonding": 3, "is_polar": false, "nearest_neighbours_Å": {"B–O": 1.34, "Zn–O": 1.9, "K–O": 2.84}, "neighbours": {"K": "12 O (4 at 2.84 to 2.87 and 8 at 3.24 to 3.66 Å) [2 more O at 4.24 Å]", "Zn1 and Zn2": "4 O at 1.90 to 1.99 Å [ZnO₄ tetrahedron, angles 102 to 121°]", "B1 and B2": "3 O at 1.34 to 1.40 Å", "O1": "1 B at 1.38 Å, 2 Zn at 1.95 Å and 2 K at 3.56 Å", "O2": "1 B at 1.34 Å, 1 Zn at 1.90 Å (B–O–Zn 124°) and 2 K at 2.84 and 3.24 Å", "O3": "1 B at 1.40 Å, 2 Zn at 1.94 and 1.99 Å and 1 K at 2.87 Å", "O4": "1 B at 1.39 Å, 2 Zn at 1.93 Å and 1 K at 3.40 Å", "O5": "1 B at 1.37 Å and 2 Zn at 1.96 and 1.98 Å"}, "shortest_distances_of_other_pairs_Å": {"Zn–Zn": 3.17, "K–B": 3.27, "K–Zn": 3.65}, "lowest_mixture_of_other_formulas": [{"formula": "ZnO", "space_group": "P6_3mc", "share_of_atoms": 0.392, "formation_energy_eV_per_atom": -1.636, "structure_is_from": "the Materials Project"}, {"formula": "K2B4O7", "space_group": "P-1", "share_of_atoms": 0.382, "formation_energy_eV_per_atom": -2.569, "structure_is_from": "the Materials Project"}, {"formula": "Zn4B6O13", "space_group": "I-43m", "share_of_atoms": 0.226, "formation_energy_eV_per_atom": -2.308, "structure_is_from": "the Materials Project"}], "energy_above_that_mixture_meV_per_atom": 14}, "measured": ["Measured at an unlisted temperature: a = 6.882 Å, b = 4.994 Å, c = 12.575 Å and β = 92.95° (Chen et al., Solid State Sciences, 2004; COD 1510922). The relaxed volume is 0.5% smaller. In the measured cell, the relaxed fractional coordinates put every atom within 0.05 Å of its measured place.", "Measured: volume 12.70 Å³/atom (diffraction)."], "structure": {"cell": {"a": 6.891, "b": 4.99, "c": 12.508, "beta": 92.81}, "sites": [["K", "2e", 0, 0.2012, 0.25], ["Zn", "4g", 0.208, 0.337, 0.5601], ["Zn", "4g", 0.4881, 0.1515, 0.1231], ["B", "2f", 0.5, 0.6557, 0.25], ["B", "4g", 0.1868, 0.1507, 0.9502], ["O", "2f", 0.5, 0.3793, 0.25], ["O", "4g", 0.039, 0.2497, 0.8882], ["O", "4g", 0.2576, 0.1091, 0.4337], ["O", "4g", 0.2742, 0.2943, 0.0347], ["O", "4g", 0.4072, 0.2066, 0.6674]], "relaxed_in": "r²SCAN", "before_relaxation": {"source": "a measured one from the Crystallography Open Database", "space_group": "P2/c", "cell": {"a": 6.882, "b": 4.994, "c": 12.575, "beta": 92.95}, "sites": [["K", "2e", 0, 0.2044, 0.25], ["Zn", "4g", 0.2083, 0.3351, 0.5602], ["Zn", "4g", 0.4894, 0.1532, 0.1239], ["B", "2f", 0.5, 0.6592, 0.25], ["B", "4g", 0.1901, 0.1554, 0.9513], ["O", "2f", 0.5, 0.3815, 0.25], ["O", "4g", 0.0417, 0.2567, 0.8897], ["O", "4g", 0.2575, 0.1056, 0.4347], ["O", "4g", 0.2755, 0.2961, 0.035], ["O", "4g", 0.4067, 0.204, 0.668]]}}, "notes_on_the_results": {"notes": ["Through its 4 O, Zn1 shares corners with 3 Zn (Zn–O–Zn 108 to 116°) and 4 B. Through its 4 O, Zn2 shares corners with 4 Zn (Zn–O–Zn 108 to 116°) and 4 B. Through its 3 O, B1 shares corners with 6 Zn. Through its 3 O, B2 shares corners with 5 Zn. That count leaves out K.", "The relaxed crystal is itself among the listed phases, one from the Materials Project, and the Materials Project or the COD lists a sample in its space group.", "No moments survive from a start with parallel spins.", "The band gap is indirect, from the zone-boundary point k = (0.5, 0.5, −0.5) to Γ. The least direct gap lies at Γ. Here k is in the reciprocal axes of the conventional cell."]}, "run_times": {"relaxation_and_ground_state": ["The learned potential PET-MAD, first guess at the structure, which DFT may not use (34 atoms): 19 s on 4 vCPUs (Intel Xeon).", "r²SCAN single point, 2 runs (34 atoms): 8 s (24 k-points, spin-polarised) and 9 s (96 k-points) on 16 vCPUs (AMD EPYC).", "r²SCAN relaxation (34 atoms, 24 k-points, 5 steps): 7 s on 16 vCPUs (AMD EPYC).", "r²SCAN single point with band energies, 2 runs (34 atoms, 24 k-points): 5 s (bands at 11 k-points) and 46 s (bands at 77 k-points) on 16 vCPUs.", "Together these used 21 vCPU-minutes."]}}